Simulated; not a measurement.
{"formula": "TiCuSn", "space_group": "I4/mmm", "property": "orbital make-up of the electronic states", "method": {"name": "r²SCAN, with Löwdin's projections of the states", "program": "our DFT code", "known_error": "In our tests on 61 crystals, our DFT code and VASP agreed within 0.05 eV on a centre and 1 point on a share nine times in ten, but another choice of orbitals often changes a share by 10 to 60% of itself, and typically moves a centre by 0.1 eV, or by 0.3 for an early metal's d and 0.7 for a metal's p."}, "notes": ["Our DFT code projects the states on free atoms' orbitals, made orthogonal by Löwdin's method, and our own script averages over energy, so counts and shares are approximate.", "A shell's centre is the mean energy of the middle 80% of its filled states, over all its element's atoms, and its marks are the means around their 10% and 90% points. Its count includes its share of the bonds, so a formally empty shell has one too.", "Energies are from the Fermi level, and states are counted down to −12 eV, or −17 for Ti 3d, Sn 5s and Sn 5p. A shell may have gaps between its marks, so its centre is a mean and needn't be a level. Weight in a distant band can pull a mark far out, and the centre too.", "Densities of states are of both spins, and are converged to about 5%, except beside narrow peaks and in dips. Those at the Fermi level are averaged over about 0.1 eV, so beside a steep edge they take in its tail.", "The rest of the states lies in shells that aren't named, such as most elements' outer s, or in no orbital, as between the atoms. Most metals' empty p shells aren't projected on, so their neighbours' counts and shares take in part of that weight.", "These states are calculated without spin–orbit coupling, which would split Sn 5p."], "structure": {"cell": {"a": 3.897, "c": 13.628}, "sites": [["Ti", "4e", 0, 0, 0.16], ["Cu", "4c", 0, 0.5, 0], ["Sn", "4e", 0, 0, 0.3649]], "relaxed_in": "r²SCAN", "starting_structure": "a guess, made by putting other elements into a known structure and scaling its cell"}, "values": {"filled_shells": {"Ti 3d": {"electrons_per_atom": 3.0, "centre_eV": -1.47, "lower_mark_eV": -4.5, "upper_mark_eV": -0.3}, "Cu 3d": {"electrons_per_atom": 9.7, "centre_eV": -3.2, "lower_mark_eV": -4.1, "upper_mark_eV": -2.1}, "Sn 5s": {"electrons_per_atom": 1.4, "centre_eV": -8.01, "lower_mark_eV": -9.7, "upper_mark_eV": -3.8}, "Sn 5p": {"electrons_per_atom": 3.2, "centre_eV": -3.1, "lower_mark_eV": -5.8, "upper_mark_eV": -1.0}}, "states_at_the_fermi_level_per_eV_per_atom": 0.4, "mean_states_per_eV_per_atom_in_ranges_from_the_fermi_level": {"−1.5 to 0 eV": 0.75, "−0.3 to 0 eV": 0.49, "0 to 0.3 eV": 0.42, "0 to 1.5 eV": 0.81}, "shares_at_the_fermi_level_percent": {"Ti 3d": 74, "Sn 5p": 9, "Cu 3d": 7, "Sn 5s": 1, "the rest": 9}, "states_at_the_fermi_level_per_eV_per_atom_of_its_element": {"Ti 3d": 0.88, "Cu 3d": 0.082, "Sn 5s": 0.009, "Sn 5p": 0.11}}, "ground_state": {"method": "r²SCAN", "program": "our DFT code", "energy_above_hull_meV_per_atom": 71, "magnetic_order": "none"}, "notes_on_the_results": {"notes": ["Within 1.5 eV of the Fermi level the density of states, per eV and atom and averaged over about 0.1 eV, is highest (1.81) at +1.45 eV. Within 1.5 eV of the Fermi level it is lowest (0.40) at +0.05 eV.", "The remaining notes are on the crystal's structure and ground state.", "Another structure of this formula, one from the Materials Project in space group P6_3mc, lies 62 meV per atom below the crystal."]}, "run_times": {"this_property": ["Our DFT code, r²SCAN single point with density of states (6 atoms, 10×10×10 k-mesh, 18×18×18 k-mesh for the density of states): 34 s on 16 vCPUs (Intel Xeon)."]}}